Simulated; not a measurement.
{"formula": "VPt9Sn2", "space_group": "P4/mmm", "property": "Mössbauer parameters", "of": {"nucleus": "119Sn"}, "method": {"name": "r²SCAN", "program": "dft", "known_error": "In our tests its isomer shifts missed 27 measured ones by 0.12 mm/s on average, and its splittings were typically a quarter off, and too large for tin(II)."}, "notes": ["The parameters are for atoms at rest. Velocities are for the γ ray of 23.87 keV. The splitting has the sign of eQVzz, for the excited level's tabulated quadrupole moment Q of −132 mb (Stone, IAEA, INDC(NDS)-0833, 2021).", "The hyperfine field rests on the calculated magnetic order, leaves out its orbital and dipolar parts, and isn't given as a value. At Sb in Pd₂MnSb it was 15% too large (Phys. Rev. C 13, OSTI 7362589).", "The isomer shift is against CaSnO₃ or SnO₂, from the density at the nucleus by a straight line that is fitted to the measured shifts of 27 sites. How well it ranks similar crystals hasn't been tested.", "Spin–orbit coupling is left out, which can move the gradients at and beside Pt and Sn. In our tests it moved some heavy elements' by next to nothing, and Bi's in Bi₂Se₃ by over half.", "The gradients are those of the magnetic state, whose order, uneven filling of the orbitals or slight distortion can give a site a gradient or an asymmetry that the structure's symmetry forbids.", "The remaining notes are on the crystal's structure and ground state.", "r²SCAN can give a metal moments that are too large, or that the real one lacks, and can choose the wrong order."], "caution": "The crystal's structure or ground state is in some doubt; see the notes after the results.", "structure": {"cell": {"a": 3.977, "c": 11.999}, "sites": [["V", "1a", 0, 0, 0], ["Pt", "1c", 0.5, 0.5, 0], ["Pt", "2e", 0, 0.5, 0.5], ["Pt", "2h", 0.5, 0.5, 0.3296], ["Pt", "4i", 0, 0.5, 0.157], ["Sn", "2g", 0, 0, 0.3294]], "relaxed_in": "r²SCAN", "starting_structure": "a calculated one, made by putting other elements into a structure from the Materials Project or the Crystallography Open Database and relaxing it with the learned potential PET-OMat"}, "values": {"sites": {"Sn": {"isomer_shift_mm_per_s": 1.4, "quadrupole_splitting_mm_per_s": -0.12, "Vzz_1e21_V_per_m2": 1.5, "asymmetry": 0, "Vzz_axis": "along c", "contact_hyperfine_field_T": null}}}, "ground_state": {"method": "r²SCAN", "program": "dft", "energy_above_hull_meV_per_atom": 4, "magnetic_order": "ferromagnetic", "kind_of_order_is_decided_in_this_method": false}, "notes_on_the_results": {"notes": ["At Sn the calculation gives a contact hyperfine field of −9.1 T, counted as positive along the crystal's net spin moment.", "By Löwdin's projections, Sn's valence shell holds 1.44 s and 2.61 p electrons, of which the p orbital along the axis of Vzz holds 0.88 electrons, and the two across it 0.87 each on average. These counts move charge from anions to cations, so they compare only between sites with like neighbours, and to about 0.03 electron. In our tests an imbalance of under 0.2 electron followed the gradient poorly. In a few test crystals an s electron was worth about +3.6 mm/s of shift, and a p electron −0.4.", "The remaining notes are on the crystal's structure and ground state.", "The magnetic order is undecided, since the lowest states are too close to rank with confidence."]}, "run_times": {"this_property": ["r²SCAN single point with electric field gradients, 2 runs (12 atoms, spin-polarised): 35 s (486 k-points) and 60 s (972 k-points) on 16 vCPUs (AMD EPYC).", "r²SCAN single point (12 atoms, 648 k-points, spin-polarised): 52 s on 16 vCPUs (AMD EPYC).", "Together these used 39 vCPU-minutes."]}}